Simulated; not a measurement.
{"formula": "InP", "space_group": "F-43m", "property": "sound speeds, the Debye temperature, and rough estimates of the thermal conductivity", "method": {"name": "Christoffel's equation for sound, starting from the crystal as relaxed in r²SCAN", "program": "dft", "run_in": "r²SCAN", "by_quantity": ["Debye temperature, longitudinal speed of sound, transverse speed of sound: r²SCAN, from the elastic constants"], "in_general": "The elastic constants, from strained cells in the ground state's own method, give the speeds and the Debye temperature. Cahill's model gives the conductivity of a glass, and Slack's formula a rough one for the crystal, with no scattering calculated and the anharmonicity guessed from Poisson's ratio. In our test on 51 measured crystals, with r²SCAN's elastic constants, Slack's was typically off by a factor of 2.6, either way. The ground state's own program gives the stresses. Our own scripts fit the elastic constants to them, and apply the published formulas."}, "structure": {"cell": {"a": 5.907}, "sites": [["In", "4a", 0, 0, 0], ["P", "4c", 0.25, 0.25, 0.25]], "relaxed_in": "r²SCAN", "starting_structure": "a measured one from the Crystallography Open Database"}, "values": {"longitudinal_sound_speed_of_a_polycrystal_in_km/s": 4.93, "shear_sound_speed_of_a_polycrystal_in_km/s": 2.7, "Debye_mean_of_the_sound_speeds_in_km/s": 2.99, "highest_sound_speed_in_any_direction_in_km/s": 5.25, "lowest_sound_speed_in_any_direction_in_km/s": 2.18, "acoustic_impedance_of_a_polycrystal_in_MRayl": 23.2, "Debye_temperature_from_the_elastic_constants_in_K": 301, "least_lattice_thermal_conductivity_at_300_K_by_Cahill's_model_in_W/(m_K)": 0.61, "lattice_thermal_conductivity_at_300_K_by_Slack's_formula_in_W/(m_K)": 13.6}, "notes_on_the_results": {"notes": ["Sound, from the elastic constants by the DFT code's r²SCAN: in a polycrystal 4.93 km/s lengthwise and 2.70 in shear, from a bulk modulus of 68.4 GPa, a shear modulus of 34.3 GPa and a density of 4.70 g/cm³. Its acoustic impedance is 23.2 MRayl.", "The three waves' speeds in km/s are 4.57, 3.12 and 3.12 along a. Over all directions they range from 2.18 to 5.25.", "Debye temperature: 301 K, from a mean speed of 2.99 km/s, which is over the single crystal's directions and weights the slowest waves most.", "Cahill's model gives 0.61 W/(m K) at 300 K for the conductivity that its lattice would have as a glass, which is roughly the least that it could have.", "Slack's formula gives 14 W/(m K) at 300 K, for 2 atoms in the primitive cell and a Grüneisen parameter of 1.68, which is only guessed from Poisson's ratio, 0.28. No scattering of phonons was calculated."]}, "run_times": {"this_calculation": ["r²SCAN relaxation in a fixed cell for the elastic constants, 2 runs (2 atoms, 7×7×7 k-mesh, 3 steps): 9 to 12 s each on 4 vCPUs (Intel Xeon)."]}}